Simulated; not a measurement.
{"material": "amorphous Ta₂O₅", "defect": "Al in place of Ta", "method": "These results are calculated by density functional theory, in the hybrid HSE06 unless a key names another functional. The film is modelled by 6 periodic cells, with no surface, which were chosen from 8 for a low energy and a wide gap. First the learned potential PET-MAD-S 1.6 quenched them from the melt at about 70 K/ps, with springs to keep hot anions from pairing. r²SCAN then aged each by keeping whichever of over 100 local disturbances lowered it, and r²SCAN+rVV10 relaxed it to zero stress. Plain r²SCAN then relaxed its atoms once more. Each site is a random Ta atom of a cell. The film only relaxes about the defect, and isn't melted or annealed with it, so an impurity that was there during growth may be bonded otherwise. Our plane-wave PAW DFT code relaxed each charge at fixed volume and spin, first in r²SCAN (500 eV) from distorted starts and from the neighbouring charges' structures, and then in HSE06 (450 eV) from the best of those, at Γ. Spin–orbit coupling and zero-point motion are left out. Charged cells have Kumagai and Oba's correction, and vertical levels that of Gake et al., both in our own code, with the film's dielectric constants from perturbation theory in r²SCAN, at Γ in one to three of its cells.", "known_error": "In our tests, mostly on vacancies, H and main-group guests in oxides and nitrides, a site's thermodynamic level in HSE06 moved by 0.05 eV in VASP at the same structures (root mean square), by 0.2 in a cell four times as large, and by 0.2 with 60% more starts, which moved a mean of six sites by 0.1. Most hardly moved, and a few by 1 eV or more. Those starts moved HSE06's vertical levels by 0.4 eV, and formation energies in both HSE06 and r²SCAN by 0.2, apart from two sites in Si₃N₄. Where we compared them, HSE06's gaps of such cells lay from about 1.5 eV under measured ones (SiO₂ and AlN) to about 1 over (Nb₂O₅), so whether a level near an edge is in a real film's gap isn't settled.", "check_against_measurements": "In HSE06, eleven vertical levels in amorphous oxides were 0.9 eV from measured absorption, photoemission and detrapping energies (root mean square), which misses our bar of 0.6, though an absorption also has the attraction that these leave out. The error in a change was 1.2 eV, against 2.1 for predicting none. HSE06's thermodynamic levels in two silicate glasses failed against redox potentials in melts: under 80% of pairs were in order, and changes were worse than predicting none. A melt compensates each charge and these cells don't, and the errors follow the defect's charge, by about 1 eV for each unit.", "definitions": "A level is the Fermi level at which two relaxed charges are equal in energy, whatever barrier lies between them. A vertical level keeps the atoms of its first charge, and has no attraction between electron and hole. Each method's edges are its own highest filled and lowest empty levels of the same cell with nothing added. They can be tail states, and they and the film's own traps can lie on the miscoordinated atoms that a fast quench leaves. U is the level at which a charge gains an electron less that at which it loses one. It is given only at sites where every carrier is on or beside the defect, and the spin on the Al changes in both steps with no bond between anions made or broken, so its mean needn't be the difference of the mean levels. A carrier counts as spread if under about half of it lies in a sphere of 15 atoms' volume. So small a cell can't hold a shallow, hydrogen-like state. A state with no unpaired electron is spin-restricted. Each method has its own state of each charge, which is the lowest that it found, except that one with a spread carrier has to be 0.7 eV lower to count, and one with a carrier trapped elsewhere 0.5 eV. Charges that weren't tried can be lower, as the film itself can trap further carriers. A bond is any contact within 0.45 Å of the covalent radii's sum that no third atom bridges at over 80°. Formation energies have the Fermi level at the method's own valence edge, and exchange atoms with fcc Al and bcc Ta. They leave out what the glass itself gained, where undoing the defect shows a gain. If the Al held all the change, its formal valence would be the charge plus 5. An atom's spin or share is that in its Voronoi cell.", "charges_tried": ["0", "−1", "−2"], "site": "5 of 6", "place_angstrom": [0.14, 7.77, 8.89], "bonds_of_the_Ta_that_was_there_in_r2scan": "O at 1.81, O at 1.88, O at 1.91, O at 2.01, O at 2.08, O at 2.75 Å", "the_host_cells_atoms_by_number_of_bonds_in_r2scan": {"O": {"2": 46, "3": 28, "4": 1}, "Ta": {"5": 4, "6": 22, "7": 4}}, "structure_before_relaxing_made_from_the_r2scan_host": {"lattice_angstrom": [[11.188, -0.169, 0.145], [-0.169, 11.082, -0.002], [0.145, -0.003, 11.201]], "positions_angstrom": {"O1": [6.1, 0.51, 3.44], "O2": [3.11, 2.19, 7.35], "O3": [4.38, 4.87, 0.02], "O4": [6.13, 5.09, 5.58], "O5": [0.82, 10.47, 2.0], "O6": [4.6, 9.61, 4.82], "O7": [9.09, 10.78, 1.97], "O8": [0.57, 0.98, 8.39], "O9": [0.73, 4.13, 7.54], "O10": [9.71, 7.68, 3.4], "O11": [3.5, 2.63, 1.59], "O12": [9.59, 8.35, 9.29], "O13": [4.01, 9.97, 1.25], "O14": [8.76, 10.92, 9.41], "O15": [4.6, 9.09, 10.07], "O16": [3.33, 5.51, 2.93], "O17": [3.1, 0.1, 9.02], "O18": [5.71, 1.5, 1.23], "O19": [4.59, 2.23, 10.13], "O20": [6.05, 4.83, 8.09], "O21": [6.39, 0.8, 9.21], "O22": [9.71, 0.14, 6.88], "O23": [9.81, 6.3, 5.38], "O24": [10.11, 3.0, 6.06], "O25": [3.86, 6.84, 5.2], "O26": [0.37, 4.98, 4.87], "O27": [10.15, 3.55, 3.37], "O28": [6.95, 10.17, 12.5], "O29": [2.79, 3.98, 9.33], "O30": [-0.03, 6.55, 7.56], "O31": [8.14, 2.35, 8.05], "O32": [9.14, 8.61, 0.85], "O33": [0.93, 9.66, 8.52], "O34": [7.57, 3.11, 5.21], "O35": [7.09, 9.66, 7.77], "O36": [0.01, 6.6, 10.35], "O37": [0.49, 1.55, 3.14], "O38": [0.89, 6.17, 2.88], "O39": [8.79, 1.08, 3.94], "O40": [1.52, 7.44, 5.15], "O41": [5.89, 5.18, 2.36], "O42": [2.36, 9.25, 3.44], "O43": [8.45, 7.59, 7.0], "O44": [1.82, 1.86, 10.88], "O45": [2.09, 7.64, 9.39], "O46": [1.74, 10.23, 5.74], "O47": [2.69, 7.3, 1.06], "O48": [7.92, 6.28, 9.79], "O49": [4.79, 10.83, 7.16], "O50": [7.19, 0.45, 6.14], "O51": [6.9, 3.79, 10.48], "O52": [0.43, 8.21, 1.3], "O53": [1.65, 4.66, 0.56], "O54": [2.71, 4.32, 5.5], "O55": [5.72, 6.98, 11.16], "O56": [10.16, 5.57, 1.59], "O57": [7.99, 1.14, 0.3], "O58": [3.09, 0.8, 3.71], "O59": [7.5, 2.82, 2.52], "O60": [0.53, 1.07, 5.44], "O61": [8.24, 5.35, 3.58], "O62": [7.25, 9.03, 10.39], "O63": [5.06, 3.07, 3.88], "O64": [3.33, 8.65, 7.23], "O65": [7.87, 9.23, 5.02], "O66": [10.68, -0.37, -0.19], "O67": [5.18, 7.85, 2.11], "O68": [5.91, 7.12, 8.54], "O69": [3.61, 5.64, 7.52], "O70": [5.64, 2.48, 7.24], "O71": [10.62, 9.77, 4.23], "O72": [2.04, 9.85, 10.88], "O73": [10.64, 8.9, 6.71], "O74": [8.71, 4.79, 7.34], "O75": [5.92, 7.94, 6.22], "Ta76": [8.67, 10.23, 11.2], "Ta77": [4.54, 1.67, 2.87], "Ta78": [6.48, 2.0, 10.72], "Ta79": [6.83, 4.14, 3.71], "Ta80": [2.9, 3.38, -0.1], "Ta81": [3.0, 8.69, 5.35], "Ta82": [2.57, 3.99, 7.44], "Ta83": [1.21, 0.3, 10.06], "Ta84": [7.77, 7.99, 8.67], "Ta85": [10.18, 5.46, 3.55], "Ta86": [0.65, 6.26, 0.85], "Ta87": [8.11, 0.46, 7.83], "Ta88": [3.06, 9.19, 9.05], "Ta89": [5.53, 8.94, 0.55], "Ta90": [11.35, 10.69, 7.07], "Ta91": [5.21, 6.3, 6.72], "Ta92": [6.24, 5.57, 9.9], "Ta93": [4.51, 6.12, 1.58], "Ta94": [7.18, 3.6, 6.96], "Ta95": [10.26, 9.18, 2.29], "Ta96": [4.57, 1.22, 8.19], "Ta97": [10.3, 2.02, 4.45], "Ta98": [7.61, 0.88, 2.38], "Ta99": [10.47, 4.8, 6.7], "Ta100": [9.44, 8.26, 5.37], "Ta101": [1.36, 0.01, 3.9], "Ta102": [2.2, 5.79, 4.43], "Ta103": [6.16, 9.85, 5.91], "Ta104": [2.3, 9.15, 1.49], "Al105": [0.14, 7.77, 8.89]}}, "gap_in_hse06_ev": 4.89, "gap_in_r2scan_ev": 3.77, "levels": [{"charges": "0/−1", "above_valence_edge_in_hse06_ev": 2.24, "below_conduction_edge_in_hse06_ev": 2.65, "above_valence_edge_in_r2scan_ev": 1.28, "notes_on_hse06": ["Here the spin changes on the atoms beside the Al, and hardly on the Al itself."]}, {"charges": "−1/−2", "above_valence_edge_in_hse06_ev": 1.43, "below_conduction_edge_in_hse06_ev": 3.46, "above_valence_edge_in_r2scan_ev": 0.7, "notes_on_hse06": ["Here the spin changes on the atoms beside the Al, and hardly on the Al itself."]}, {"charges": "0/−2", "above_valence_edge_in_hse06_ev": 1.83, "below_conduction_edge_in_hse06_ev": 3.06, "above_valence_edge_in_r2scan_ev": 0.99}], "vertical_levels": [{"from_charge": "−1", "to_charge": "−2", "above_valence_edge_in_hse06_ev": 3.49, "below_conduction_edge_in_hse06_ev": 1.4}], "states_in_hse06": [{"charge": "0", "unpaired_electrons": 0, "carriers": "on or beside the defect", "lowest_of_the_charges_tried_at_fermi_levels": "below 1.83 eV", "formation_energy_in_r2scan_ev": 3.6, "bonds_of_the_added_Al": "O at 1.79, O at 1.82, O at 1.85, O at 1.85, O at 1.95 Å", "new_bonds_between_anions": ["O23–O30 at 1.46 Å"], "other_minima": [{"uncorrected_energy_over_this_in_hse06_ev": 0.28, "unpaired_electrons": 0}], "unpaired_electrons_tried_in_either_method": [0, 2], "starts": {"HSE06": 3, "r²SCAN": 25}, "largest_force_ev_per_angstrom": 0.039, "relaxed_positions_of_atoms_that_moved_over_0.15_angstrom": {"O2": [2.98, 2.08, 7.29], "O6": [4.82, 9.54, 4.94], "O9": [0.46, 3.76, 7.9], "O12": [9.92, 8.28, 9.3], "O16": [3.39, 5.52, 3.08], "O20": [5.98, 4.76, 7.89], "O23": [11.45, 6.32, 7.98], "O25": [3.97, 6.99, 5.12], "O26": [-0.98, 6.29, 5.26], "O27": [10.22, 3.64, 3.53], "O29": [2.89, 4.11, 9.14], "O30": [-0.94, 5.91, 8.41], "O32": [9.29, 8.63, 0.87], "O34": [7.46, 2.98, 5.12], "O35": [7.34, 9.52, 7.89], "O36": [0.4, 6.88, 10.57], "O38": [0.87, 5.85, 3.2], "O42": [2.45, 9.4, 3.44], "O43": [8.63, 7.42, 6.98], "O44": [1.79, 1.89, 10.71], "O45": [2.28, 7.71, 9.29], "O48": [7.42, 6.4, 9.39], "O49": [4.82, 10.6, 7.45], "O50": [7.14, 0.28, 6.26], "O51": [6.73, 3.84, 10.33], "O52": [0.53, 8.13, 1.72], "O54": [1.16, 4.6, 5.66], "O62": [7.42, 8.88, 10.46], "O65": [7.9, 9.05, 5.14], "O68": [4.6, 6.47, 8.58], "O69": [3.36, 5.05, 6.4], "O70": [5.56, 2.34, 7.15], "O74": [8.58, 4.69, 7.09], "O75": [5.96, 7.74, 6.67], "Ta81": [3.09, 8.79, 5.26], "Ta82": [2.25, 3.77, 7.44], "Ta84": [8.22, 7.97, 8.76], "Ta85": [10.04, 5.51, 3.44], "Ta86": [0.79, 6.26, 0.93], "Ta88": [3.19, 9.22, 8.94], "Ta91": [5.04, 6.13, 6.68], "Ta92": [5.76, 5.54, 9.76], "Ta99": [10.49, 4.72, 6.93], "Ta100": [9.54, 8.09, 5.46], "Ta102": [2.28, 5.83, 4.63], "Ta103": [6.31, 9.61, 6.1], "Al105": [0.48, 7.85, 9.06]}}, {"charge": "−1", "unpaired_electrons": 1, "carriers": "on or beside the defect", "formation_energy_in_r2scan_ev": 4.87, "correction_included_in_hse06_ev": 0.23, "bonds_of_the_added_Al": "O at 1.78, O at 1.79, O at 1.84, O at 1.92, O at 1.99 Å", "atoms_with_most_spin": [{"atom": "O45", "spin": 0.81, "from_the_added_atom_angstrom": 1.9, "bonds": "Al at 1.92, Ta at 2.04 Å"}, {"atom": "O64", "spin": 0.12, "from_the_added_atom_angstrom": 3.3, "bonds": "Ta at 1.90, Ta at 1.95 Å"}], "other_minima": [{"uncorrected_energy_over_this_in_hse06_ev": -0.08, "unpaired_electrons": 1, "carriers": "some trapped elsewhere in the film"}, {"uncorrected_energy_over_this_in_hse06_ev": 0.24, "unpaired_electrons": 1}, {"uncorrected_energy_over_this_in_hse06_ev": 0.44, "unpaired_electrons": 1}], "unpaired_electrons_tried_in_either_method": [1], "starts": {"HSE06": 5, "r²SCAN": 19}, "largest_force_ev_per_angstrom": 0.027, "relaxed_positions_of_atoms_that_moved_over_0.15_angstrom": {"O2": [3.13, 1.91, 7.21], "O6": [4.66, 9.47, 5.03], "O9": [0.66, 3.97, 7.46], "O12": [9.88, 8.31, 9.26], "O17": [3.07, 0.21, 9.22], "O29": [2.81, 3.7, 9.18], "O35": [7.21, 9.59, 7.89], "O36": [0.45, 6.9, 10.35], "O38": [0.94, 6.01, 2.88], "O45": [2.26, 7.61, 9.05], "O48": [7.61, 6.42, 9.49], "O49": [4.59, 10.49, 7.69], "O50": [6.91, 0.34, 6.36], "O51": [6.79, 3.82, 10.37], "O52": [0.46, 8.19, 1.5], "O54": [2.58, 4.05, 5.31], "O64": [3.14, 8.5, 7.19], "O68": [4.88, 6.7, 8.76], "O69": [3.38, 5.34, 7.28], "O72": [2.02, 9.71, 10.81], "O75": [5.88, 7.8, 6.68], "Ta80": [2.79, 3.3, -0.18], "Ta82": [2.47, 3.69, 7.26], "Ta84": [8.16, 8.06, 8.76], "Ta88": [3.23, 9.39, 8.92], "Ta91": [5.01, 6.16, 6.78], "Ta92": [5.9, 5.62, 9.84], "Ta99": [10.5, 4.96, 6.78], "Ta103": [6.22, 9.62, 6.08], "Al105": [0.37, 7.81, 8.81]}}, {"charge": "−2", "unpaired_electrons": 0, "lowest_of_the_charges_tried_at_fermi_levels": "above 1.83 eV", "formation_energy_in_r2scan_ev": 5.57, "correction_included_in_hse06_ev": 0.59, "bonds_of_the_added_Al": "O at 1.72, O at 1.73, O at 1.76, O at 1.77 Å", "unpaired_electrons_tried_in_either_method": [0], "starts": {"HSE06": 3, "r²SCAN": 13}, "largest_force_ev_per_angstrom": 0.014, "relaxed_positions_of_atoms_that_moved_over_0.15_angstrom": {"O2": [3.11, 1.94, 7.22], "O6": [4.68, 9.42, 4.89], "O9": [0.67, 3.9, 7.43], "O12": [10.0, 8.17, 9.36], "O14": [8.78, 10.51, 9.33], "O17": [3.24, 0.1, 9.17], "O20": [6.11, 4.93, 7.95], "O29": [2.81, 3.81, 9.19], "O30": [-0.02, 6.39, 7.62], "O33": [1.11, 9.92, 8.44], "O36": [0.12, 6.21, 10.4], "O43": [8.61, 7.74, 7.04], "O45": [1.93, 7.67, 9.34], "O48": [7.6, 6.6, 9.42], "O51": [6.83, 3.88, 10.33], "O54": [2.59, 4.07, 5.31], "O68": [4.86, 6.73, 8.74], "O69": [3.37, 5.39, 7.24], "O73": [10.75, 8.99, 6.6], "O75": [5.9, 7.83, 6.57], "Ta82": [2.48, 3.72, 7.27], "Ta84": [8.26, 8.24, 8.8], "Ta91": [5.03, 6.19, 6.75], "Ta92": [5.95, 5.7, 9.81], "Ta103": [6.2, 9.68, 6.01], "Al105": [0.23, 7.29, 9.06]}}]}